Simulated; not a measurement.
{"formula": "MnNi2PdPt", "space_group": "P2_1/m", "property": "Bader charges", "method": {"name": "r²SCAN, with Bader's analysis of the density", "program": "our DFT code", "known_error": "In our tests on over 100 crystals, our DFT code's and VASP's mean charges of an element differed by 0.01 e in the median, and by about 0.3 e at most, in perchlorates, where our DFT code's match a calculation with all the electrons."}, "notes": ["Sites are numbered by element in the order of the structure's list, and are given only where an element's atoms differ by 0.05 e or more.", "A Bader charge is not an oxidation state: in a salt it's usually smaller, and in an alloy it also counts how the atoms share the space.", "Our own script averages the atoms' charges, and gives any maximum of the density on a bond between two like atoms of a non-metal or metalloid to those atoms.", "Electrons between the atoms, as in an electride, count as an atom's unless the density has a maximum there.", "The values leave out spin–orbit coupling.", "The remaining notes are on the crystal's structure and ground state.", "r²SCAN can give a metal moments that are too large, or that the real one lacks, and can choose the wrong order."], "structure": {"cell": {"a": 5.871, "b": 3.785, "c": 5.939, "beta": 90.08}, "sites": [["Mn", "2e", 0.0612, 0.25, 0.3283], ["Ni", "2e", 0.4566, 0.25, 0.1399], ["Ni", "2e", 0.8366, 0.25, 0.9536], ["Pd", "2e", 0.6567, 0.25, 0.5574], ["Pt", "2e", 0.2373, 0.25, 0.7652]], "relaxed_in": "r²SCAN", "starting_structure": "a calculated one from the Alexandria database"}, "values": {"mean_charges_e": {"Mn": 0.88, "Ni": 0.12, "Pd": -0.34, "Pt": -0.78}, "charges_of_unlike_sites_e": {"Ni1": 0.16, "Ni2": 0.08}, "mean_basin_volumes_Å3": {"Mn": 10.3, "Ni": 11.1, "Pd": 15.4, "Pt": 18.1}}, "ground_state": {"method": "r²SCAN", "program": "our DFT code", "energy_above_hull_meV_per_atom": 98, "magnetic_order": "ferromagnetic"}, "run_times": {"this_property": ["Our DFT code, r²SCAN single point with Bader charges (10 atoms, 648 k-points, spin-polarised): 2.5 min on 16 vCPUs (Intel Xeon)."]}}